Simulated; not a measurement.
{"fragment": "SiH2CH3", "formula": "SiCH5", "covered_by": "CH2CHCH2*, 4 in the cell, or 3.4 a nm²", "face": "CoSi(100)", "about": "Part of a network of reactions for the thermal atomic layer deposition of CoSi on itself. The slab was cut from the crystal at rev-vdW-DF2's lattice (a = 4.419 Å), and is 7.5 Å thick, with its lowest 50% of atoms held and Co and Si outermost. In rev-vdW-DF2 it had the lowest surface energy, by only 1 to 3%, of 29 endings of 6 low-index faces that aren't polar, each in its smallest cell, at chemical potentials midway between those of the film's equilibria with its two neighbouring solids. In rev-vdW-DF2's tests of this slab with Cl, CO and an adatom, a finer k-mesh than the energies' moved an energy of adsorption by up to 0.008 eV (0.5%), a wider cell (where the site was the same) by 0.005 eV (0.3%), and more held layers by 0.01 eV (0.7%), where the percentages are of those energies' mean size. The clean slab has no moment in rev-vdW-DF2, but r²SCAN+rVV10 has a magnetic state that is 20 meV an atom lower, which isn't used.", "method": "Plane-wave PAW DFT in our DFT code. rev-vdW-DF2 made the structures and vibrations, from starts that learned potentials proposed, and r²SCAN+rVV10, optB88-vdW and RPBE are single points on those structures. optB88-vdW is close kin to rev-vdW-DF2, so their agreement shows little. RPBE has no dispersion, so it binds large fragments too weakly, to the slab and to each other. A star marks what is adsorbed. Energies are electronic, with no zero-point energy unless they say so. PET-MAD ran with D3 dispersion. The slab is Co48Si48, with its lowest 48 atoms held, in a cell of 1.17 nm² by 25 Å, with a dipole correction. Its k-mesh is 2×2 shifted for structures and 3×3 for energies, which are extrapolated from a Gaussian smearing of 0.2 eV. Each energy had a search for lower electronic states. rev-vdW-DF2's also tested for a magnet, and the other methods have spin only where it found one. In a bond or a structure the slab's atoms are marked (s) and the layer's (l), and z is from the slab's highest atom under the layer alone. Atoms count as bonded within 1.22 times the sum of their covalent radii plus 0.1 Å, and hollows of different stacking aren't told apart. Wavenumbers are with the slab held still, so by the reduced mass the stretch of a bond to one of its atoms is too low, by up to about half where that atom is much the lighter. The layer is held still too, so the stretch of a heavy atom's bond to one of its light atoms can be several times too low. The layer's copies are spectators, and whatever the equation names is added to them. Every structure has that same count, which stay whole on the slab but are arranged anew, and its energy is taken against the layer alone, as its own search arranged it, which needn't be the lowest way. What is added can squeeze the spectators into the rest of a small cell, which can cost more than on a wide face at this coverage. Only a metal atom that is added, bare or in a complex, may bond to spectators, and not if one of its ligands is their like. Any other bond to one counts as another species, and so as another step. Whether such a layer would form, or last at a process's temperature, isn't tested here.", "the_layer_alone_in_rev-vdW-DF2": {"copies_by_their_bonds": {"C to 1 Co (×2); C to 1 Si": 4}}, "known_errors": ["Against 9 binding energies of H, O and small molecules on Ru, Rh and Ir, derived from measurements, the mean absolute error was 0.33 eV (29% of the mean size) in rev-vdW-DF2, 0.49 (43%) in r²SCAN+rVV10, 0.33 (29%) in optB88-vdW and 0.29 (25%) in RPBE. In rev-vdW-DF2, all of them were too strong. RPBE's error is mostly that of NH₃ and two alkanes, which it binds too weakly or not at all. In rev-vdW-DF2, 7 differences between them of over 0.2 eV (0.61 on average) were 25% off, and 100% had the right sign. So rev-vdW-DF2 missed our pass mark (0.2 eV and 25%, with differences under 50% off and 85% right in sign). Trends between faces are barely tested. No measured case had a halogen, a precursor or a large ligand, or was on Mo or a compound.", "That check is of clean faces. Among spectators only two values were checked, water's binding among O on Ru and CO's barrier to burning among O on Rh (with 0.44 of a layer, against the measured 0.5), and the mean absolute error was 0.18 eV (20% of the mean size) in rev-vdW-DF2, 0.33 (37%) in r²SCAN+rVV10, 0.18 (21%) in optB88-vdW and 0.27 (30%) in RPBE. These are too few for a pass.", "A lower arrangement may exist. A fragment that is no step's reactant has seldom had such a start.", "Of 161 random states and tops on covered faces, a search twice as long from another seed found one lower by over 0.1 eV for 29 (18%), by 1.12 eV at most, and only a higher one for 25. It found one for 1 of the 2 that had none.", "In 14 random cases with no spin in the narrower cells, VASP's r²SCAN+rVV10 gave the saddles' heights over their two ends within 0.008 eV of this program's on average (1.0% of their mean size), and 0.04 eV at worst."], "search": "The learned potential PET-MAD relaxed 68 starts, and then 48 changes to the lowest. Some were set aside, as a spectator broke up (4 starts). Another learned potential relaxed the lowest again. DFT relaxed 3 of the proposed structures.", "reaction": "CH4(g) + SiH4(g) → SiH2CH3* + 1.5 H2(g)", "its_energy_eV": {"covered": {"rev-vdW-DF2": -0.28, "r²SCAN+rVV10": -0.47, "optB88-vdW": -0.25, "RPBE": 0.96, "range": "1.43 eV, 292% of their mean size (0.22 eV without RPBE)", "signs": "differ, but only by RPBE's"}, "clean": {"rev-vdW-DF2": -1.02, "r²SCAN+rVV10": -1.25, "optB88-vdW": -0.86, "RPBE": -0.24}}, "rise_from_the_clean_face_eV": {"rev-vdW-DF2": 0.74, "r²SCAN+rVV10": 0.78, "optB88-vdW": 0.61, "RPBE": 1.2, "range": "0.59 eV, 71% of their mean size (0.17 eV without RPBE)", "signs": "agree"}, "in_rev-vdW-DF2": {"bonded": "Si to 1 Co and 1 Si; H to 1 Co", "bonded_on_the_clean_face": "Si to 2 Co and 2 Si; H to 1 Co", "bonds_to_the_slab_Å": {"Si5–Si(s)": [2.31], "Si5–Co(s)": [2.37], "H6–Co(s)": [1.6]}, "own_bonds_Å": {"C1–H2": 1.1, "C1–H3": 1.1, "C1–H4": 1.1, "C1–Si5": 1.88, "Si5–H6": 1.66, "Si5–H7": 1.49}, "bader_charge_e": -0.06, "bader_charges_e": {"C1": -0.7, "H2": 0.01, "H3": 0.01, "H4": 0.01, "Si5": 1.79, "H6": -0.52, "H7": -0.65}, "work_function_eV": {"the_layer_alone": 4.07, "with_it": 4.07}, "wavenumbers_cm-1": "107 121 170 179 207 296 461 621 680 709 749 890 1212 1278 1400 1401 1578 2144 2937 3009 3039", "to_the_nearest_spectators_Å": ["H3–H(l) 1.86", "H7–H(l) 2.19", "H6–H(l) 2.21"], "structure_Å": "C1 0.00 0.00 2.85; H2 0.87 -0.11 3.51; H3 0.15 0.86 2.18; H4 -0.89 0.20 3.47; Si5 -0.32 -1.53 1.81; H6 1.19 -2.03 1.35; H7 -0.72 -2.62 2.75; Si(s) -1.47 -1.18 -0.16; Co(s) 0.79 -2.15 -0.19; H(l) 0.58 2.66 2.30; H(l) -2.29 -4.00 2.07; H(l) 3.23 -1.35 1.89"}, "run_times": ["a search for a fragment's layers with the learned potential PET-MAD (176 atoms): 5,891 s on 16 vCPUs (AMD EPYC).", "anneals by molecular dynamics, and relaxations with a learned potential, and not DFT (128 atoms): 136 s on one shared H100.", "relaxations with a learned potential, and not DFT, 2 runs (128 to 135 atoms): 2 s each on one shared H100.", "rev-vdW-DF2 relaxation of a slab in our DFT code, 8 runs (128 to 135 atoms): 100 to 317 s each on 16 vCPUs (AMD EPYC, Intel Xeon).", "rev-vdW-DF2 single point on a slab in our DFT code, with a search for lower electronic states, 4 runs (128 to 135 atoms): 40 to 1,341 s each on 16 vCPUs (AMD EPYC, Intel Xeon).", "a search for a fragment's poses with the learned potential PET-MAD (103 atoms): 288 s on 16 vCPUs (AMD EPYC).", "a search for a fragment's poses among spectators with the learned potential PET-MAD (135 atoms): 704 s on 16 vCPUs (Intel Xeon).", "r²SCAN+rVV10 single point on a slab in our DFT code, with a search for lower electronic states, 2 runs (128 to 135 atoms): 160 to 271 s each on 16 vCPUs (AMD EPYC, Intel Xeon).", "optB88-vdW single point on a slab in our DFT code, with a search for lower electronic states, 2 runs (128 to 135 atoms): 63 to 144 s each on 16 vCPUs (AMD EPYC, Intel Xeon).", "RPBE single point on a slab in our DFT code, with a search for lower electronic states, 2 runs (128 to 135 atoms): 55 to 143 s each on 16 vCPUs (AMD EPYC, Intel Xeon).", "rev-vdW-DF2 force constants of an adsorbate by finite differences in our DFT code, 2 runs (135 atoms): 498 to 653 s each on 16 vCPUs (AMD EPYC, Intel Xeon)."]}